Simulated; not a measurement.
{"formula": "ZrV2Te6", "space_group": "C2/m", "property": "electric field gradients and quadrupole couplings", "method": {"name": "r²SCAN+rVV10", "program": "dft", "known_error": "In our tests on 74 crystals, none a known magnet or with a U, 83 quadrupole couplings lay typically 10% from the measured ones, but small ones can be far off, and in four salts with nearly degenerate d orbitals Fe's Mössbauer splittings were mostly 1.6 to 3 times too large."}, "notes": ["The gradients are for atoms at rest. Vzz is the tensor's principal value of largest size. A coupling is the size of eQVzz/h, for the isotope's tabulated quadrupole moment Q (Stone, IAEA, INDC(NDS)-0833, 2021). A site's number counts its element's sites in the structure's order.", "Spin–orbit coupling is left out, which can move the gradients at and beside Te. In our tests it moved some heavy elements' by next to nothing, and Bi's in Bi₂Se₃ by over half.", "The gradients are those of the magnetic state, whose order, uneven filling of the orbitals or slight distortion can give a site a gradient or an asymmetry that the structure's symmetry forbids. Where it makes a site's atoms differ, the largest is given. An NQR line leaves out the hyperfine field of that order, which would split it.", "The remaining notes are on the crystal's structure and ground state.", "r²SCAN+rVV10 can give a metal moments that are too large, or that the real one lacks, and can choose the wrong order."], "caution": "Some of these results are doubtful; see the notes after them.", "values": {"sites": {"Zr": {"Vzz_1e21_V_per_m2": -5.71, "asymmetry": 0.65, "isotope": "91Zr", "quadrupole_coupling_size_MHz": 24.3, "highest_NQR_line_MHz": 6.81}, "V": {"Vzz_1e21_V_per_m2": 4.36, "asymmetry": 0.85, "Vzz_axis": "along b", "isotope": "51V", "quadrupole_coupling_size_MHz": 5.48, "highest_NQR_line_MHz": 1.08}, "Te1": {"Vzz_1e21_V_per_m2": -7.04, "asymmetry": 0.44}, "Te2": {"Vzz_1e21_V_per_m2": 10.7, "asymmetry": 0.16}, "Te3": {"Vzz_1e21_V_per_m2": -5.14, "asymmetry": 0.19}}}, "structure": {"cell": {"a": 14.754, "b": 3.743, "c": 9.378, "beta": 106.87}, "sites": [["Zr", "2a", 0, 0, 0], ["V", "4i", 0.3447, 0, 0.6809], ["Te", "4i", 0.0211, 0, 0.3162], ["Te", "4i", 0.2979, 0, 0.3732], ["Te", "4i", 0.3502, 0, 0.9752]], "relaxed_in": "r²SCAN+rVV10", "starting_structure": "a calculated one from the Alexandria database"}, "ground_state": {"method": "r²SCAN+rVV10", "program": "dft", "energy_above_hull_meV_per_atom": 90, "magnetic_order": "ferromagnetic", "kind_of_order_is_decided_in_this_method": false}, "notes_on_the_results": {"notes": ["By Löwdin's projections, V's d orbitals hold 3.84 electrons, and dxy + dx²−y² − (dxz + dyz)/2 − dz² is +0.23, with z along the axis of Vzz. These counts move charge from anions to cations, so they compare only between sites with like neighbours, and to about 0.03 electron. A positive imbalance makes Vzz more positive, but uneven p orbitals, which aren't counted, often outweigh it.", "At Zr, Te1, Te2 and Te3, a coarser mesh of k-points may change the gradient by up to a quarter, or by 0.04 × 10²¹ V/m² where it is small.", "Where the asymmetry is near 1, Vzz's sign and axis say little.", "The remaining notes are on the crystal's structure and ground state.", "The magnetic order is undecided, since the lowest states are too close to rank with confidence."]}, "run_times": {"this_property": ["r²SCAN+rVV10 single point with electric field gradients, 2 runs (9 atoms, spin-polarised): 1.8 min (960 k-points) and 3.0 min (1,620 k-points) on 16 vCPUs (AMD EPYC).", "r²SCAN+rVV10 single point (9 atoms, 432 k-points, spin-polarised): 60 s on 16 vCPUs (AMD EPYC).", "Together these used 93 vCPU-minutes."]}}